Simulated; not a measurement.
{"formula": "Ti2RuZn", "space_group": "P4/mmm", "property": "Bader charges", "method": {"name": "r²SCAN, with Bader's analysis of the density", "program": "our DFT code", "known_error": "In our tests on over 100 crystals, our DFT code's and VASP's mean charges of an element differed by 0.01 e in the median, and by about 0.3 e at most, in perchlorates, where our DFT code's match a calculation with all the electrons."}, "notes": ["A Bader charge is not an oxidation state: in a salt it's usually smaller, and in an alloy it also counts how the atoms share the space.", "Our own script averages the atoms' charges, and gives any maximum of the density on a bond between two like atoms of a non-metal or metalloid to those atoms.", "Electrons between the atoms, as in an electride, count as an atom's unless the density has a maximum there."], "structure": {"cell": {"a": 4.378, "c": 3.091}, "sites": [["Ti", "2e", 0, 0.5, 0.5], ["Ru", "1a", 0, 0, 0], ["Zn", "1c", 0.5, 0.5, 0]], "relaxed_in": "r²SCAN", "starting_structure": "a calculated one from the Alexandria database"}, "values": {"mean_charges_e": {"Ti": 1.33, "Ru": -1.81, "Zn": -0.86}, "mean_basin_volumes_Å3": {"Ti": 10.2, "Ru": 22.2, "Zn": 16.6}}, "ground_state": {"method": "r²SCAN", "program": "our DFT code", "energy_above_hull_meV_per_atom": 71, "magnetic_order": "none"}, "run_times": {"this_property": ["Our DFT code, r²SCAN single point with Bader charges (4 atoms, 3,564 k-points): 24 s on 4 vCPUs (Intel Xeon)."]}}